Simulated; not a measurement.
{"formula": "MgGeAs2", "space_group": "I-42d", "property": "electric field gradients and quadrupole couplings", "method": {"name": "r²SCAN", "program": "dft", "known_error": "In our tests on 74 crystals, 83 quadrupole couplings of various elements lay typically 10% from the measured ones, and within 25% four times in five, though small ones can be far off."}, "notes": ["The gradients are for atoms at rest. Vzz is the tensor's principal value of largest size. A coupling is the size of eQVzz/h, for the isotope's tabulated quadrupole moment Q (Stone, IAEA, INDC(NDS)-0833, 2021).", "The remaining notes are on the crystal's structure and ground state.", "The gap in r²SCAN is typically 20 to 30% too narrow, by our tests."], "structure": {"cell": {"a": 5.963, "c": 11.097}, "sites": [["Mg", "4a", 0, 0, 0], ["Ge", "4b", 0, 0, 0.5], ["As", "8d", 0.2753, 0.25, 0.125]], "relaxed_in": "r²SCAN", "starting_structure": "a calculated one from the Materials Project"}, "values": {"sites": {"Mg": {"Vzz_1e21_V_per_m2": 0.9, "asymmetry": 0.0, "isotope": "25Mg", "quadrupole_coupling_size_MHz": 4.31, "highest_NQR_line_MHz": 1.29}, "Ge": {"Vzz_1e21_V_per_m2": 0.62, "asymmetry": 0.0, "isotope": "73Ge", "quadrupole_coupling_size_MHz": 2.92, "highest_NQR_line_MHz": 0.486}, "As": {"Vzz_1e21_V_per_m2": -22.5, "asymmetry": 0.74, "Vzz_axis": "at 87° to its shortest bond (to Ge)", "isotope": "75As", "quadrupole_coupling_size_MHz": 169, "highest_NQR_line_MHz": 92.0}}}, "ground_state": {"method": "r²SCAN", "program": "dft", "energy_above_hull_meV_per_atom": 8, "magnetic_order": "none"}, "notes_on_the_results": {"notes": ["By Löwdin's projections, As's p orbital along the axis of Vzz holds 1.68 electrons, and the two across it 1.19 each on average. These counts move charge from anions to cations, so they compare only between sites with like neighbours, and to about 0.03 electron. They can explain a change of tens of percent in a gradient, but no smaller one."]}, "run_times": {"this_property": ["r²SCAN single point with electric field gradients (8 atoms, 200 k-points): 10 s on 4 vCPUs (AMD EPYC).", "r²SCAN single point (8 atoms, 200 k-points): 13 s on 4 vCPUs (AMD EPYC).", "Together these used 92 vCPU-seconds."]}}